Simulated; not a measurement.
{"formula": "Tl2NiVF6", "space_group": "Fm-3m", "property": "Bader charges", "method": {"name": "r²SCAN+U (U = 2.4 eV on Ni and 1 eV on V), with Bader's analysis of the density", "program": "our DFT code", "known_error": "In our tests on over 100 crystals, our DFT code's and VASP's mean charges of an element differed by 0.01 e in the median, and by about 0.3 e at most, in perchlorates, where our DFT code's match a calculation with all the electrons."}, "notes": ["A Bader charge is not an oxidation state: in a salt it's usually smaller, and in an alloy it also counts how the atoms share the space.", "Our own script averages the atoms' charges, and gives any maximum of the density on a bond between two like atoms of a non-metal or metalloid to those atoms.", "The values leave out spin–orbit coupling.", "The remaining notes are on the crystal's structure and ground state.", "In our tests on five chlorides and bromides, the gap in r²SCAN with a U was up to 1.5 eV too narrow. We have tested no fluoride, whose gap may be several eV too narrow.", "With spin–orbit coupling a gap in r²SCAN+U is usually too narrow, so it needn't be nearer the real one than the gap without.", "r²SCAN+U can choose the wrong magnetic order, or give one to a crystal that really has none."], "caution": "The crystal's structure or ground state is in some doubt; see the notes after the results.", "values": {"mean_charges_e": {"Tl": 0.88, "Ni": 1.51, "V": 1.63, "F": -0.82}, "mean_basin_volumes_Å3": {"Tl": 24.1, "Ni": 8.7, "V": 10.1, "F": 12.5}}, "structure": {"cell": {"a": 8.282}, "sites": [["Tl", "8c", 0.25, 0.25, 0.25], ["Ni", "4a", 0, 0, 0], ["V", "4b", 0.5, 0.5, 0.5], ["F", "24e", 0.2452, 0, 0]], "relaxed_in": "r²SCAN+U (U = 2.4 eV on Ni and 1 eV on V)", "starting_structure": "a calculated one from the Alexandria database"}, "ground_state": {"method": "r²SCAN+U", "program": "our DFT code", "energy_above_hull_meV_per_atom": 47, "magnetic_order": "ferromagnetic"}, "notes_on_the_results": {"notes": ["The remaining notes are on the crystal's structure and ground state.", "The lowest calculated mixture of competing phases rests on the fitted energy of Ni, with which that metal's compounds are usually off by 0.1 eV for each of its atoms, and seldom by over 0.3. Alloys and other metal-rich compounds of Ni are left out in r²SCAN+U, and one of them might lower the mixture."]}, "run_times": {"this_property": ["Our DFT code, r²SCAN+U single point with Bader charges (10 atoms, 8×8×8 k-mesh, spin-polarised): 30 s on 4 vCPUs (Intel Xeon)."]}}